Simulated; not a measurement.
{"formula": "MgHgTe2", "space_group": "I-42d", "property": "Pockels effect", "method": {"name": "r²SCAN perturbation theory for χ⁽²⁾, the Raman tensors and the Born charges, and r²SCAN+rVV10 finite displacements for the vibrations at Γ, in a clamped cell at 0 K and at low optical frequency", "program": "The DFT code, with our own scripts for combining those by Veithen, Gonze and Ghosez's formula", "known_error": "In our tests on three crystals whose gaps in r²SCAN are under 1.5 eV, CdSe's r was 0.9 times the measured one, GaAs's 1.4 times, and CuCl's had the wrong sign."}, "notes": ["r is in Voigt's notation, with x, y and z along a, b and c. Symmetry gives the entries that aren't listed, and all change sign in the inverted crystal.", "Each largest value is over all polarisations of the light and directions of the field. The field's sense, which isn't given, is the one that makes r positive, and its parts' signs follow that.", "A field E changes the refractive index n by −n³rE/2.", "A direction in square brackets is a lattice vector's.", "The tests that give the known error had no compound of Hg.", "The values leave out spin–orbit coupling.", "The remaining notes are on the crystal's structure and ground state.", "The gap in r²SCAN+rVV10 is typically 20 to 30% too narrow, by our tests.", "With spin–orbit coupling a gap in r²SCAN+rVV10 is usually too narrow, so it needn't be nearer the real one than the gap without."], "values": {"largest_r_pm_per_V": 11.9, "largest_n3r_pm_per_V": 248, "largest_n3r_over_the_permittivity_along_the_field_pm_per_V": 18.6, "of_the_largest_r": {"light_polarised": "along [110]", "field": "along c", "electrons_part_pm_per_V": 5.97, "ions_part_pm_per_V": 5.89, "clamped_permittivity_along_the_field": 13.8, "vibrations_that_give_most": [{"frequency_cm-1": 37, "part_pm_per_V": 6.45, "kinetic_energy": "52% on Te, 36% on Hg and 12% on Mg"}]}, "of_the_largest_n3r_over_the_permittivity": {"light_polarised": "at θ = 63° from z and φ = 45° from x", "field": "at θ = 42° from z and φ = 45° from x", "refractive_index": 2.758, "r_pm_per_V": 11.6, "electrons_part_pm_per_V": 6.69, "ions_part_pm_per_V": 4.92, "clamped_permittivity_along_the_field": 13.1, "vibrations_that_give_most": [{"frequency_cm-1": 37, "part_pm_per_V": 3.82, "kinetic_energy": "52% on Te, 36% on Hg and 12% on Mg"}, {"frequency_cm-1": 54, "part_pm_per_V": 0.84, "kinetic_energy": "66% on Te, 21% on Hg and 13% on Mg"}]}, "r_pm_per_V": {"r63": -11.9, "r41": -8.52}, "electrons_parts_pm_per_V": {"r63": -5.97, "r41": -5.87}, "ions_parts_pm_per_V": {"r63": -5.89, "r41": -2.65}, "refractive_indices_for_light_polarised": {"across c": 2.754, "along c": 2.776}}, "structure": {"cell": {"a": 6.464, "c": 13.029}, "sites": [["Mg", "4a", 0, 0, 0], ["Hg", "4b", 0, 0, 0.5], ["Te", "8d", 0.2431, 0.25, 0.125]], "relaxed_in": "r²SCAN+rVV10", "starting_structure": "a calculated one from the Alexandria database"}, "ground_state": {"method": "r²SCAN+rVV10", "program": "dft", "energy_above_hull_meV_per_atom": 15, "magnetic_order": "none"}, "notes_on_the_results": {"notes": ["The electrons' response keeps r²SCAN's own gap, which is about 1.3 eV on its k-mesh, though a mesh can miss the band edges. The cell is clamped, as above its acoustic resonances, so the part that a piezoelectric strain adds is left out.", "The product n³r is largest for about the same light and field as r."]}, "run_times": {"this_property": ["r²SCAN DFPT Raman tensors and χ⁽²⁾ with their ground state (8 atoms, 4×4×4 k-mesh, 7×7×7 k-mesh for the density and further k-points of its own for the field's response): 9.7 min on 16 vCPUs (AMD EPYC).", "r²SCAN+rVV10 finite-difference Γ-point phonons with their ground state (8 atoms, 75 k-points): 50 s on 16 vCPUs (AMD EPYC).", "r²SCAN DFPT permittivity and Born charges with their ground state (8 atoms, 75 k-points, further k-points of its own for the field's response): 27 s on 16 vCPUs (AMD EPYC).", "Together these used 2.9 vCPU-hours."]}}